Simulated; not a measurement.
{"formula": "K2TlNpO5", "space_group": "Immm", "property": "orbital make-up of the electronic states", "method": {"name": "r²SCAN, with Löwdin's projections of the states", "program": "our DFT code", "known_error": "In our tests on 61 crystals, our DFT code and VASP agreed within 0.05 eV on a centre and 1 point on a share nine times in ten, but another choice of orbitals often changes a share by 10 to 60% of itself, and typically moves a centre by 0.1 eV, or by 0.3 for an early metal's d and 0.7 for a metal's p."}, "notes": ["Our DFT code projects the states on free atoms' orbitals, made orthogonal by Löwdin's method, and our own script averages over energy, so counts and shares are approximate.", "A shell's centre is the mean energy of the middle 80% of its filled states, over all its element's atoms, and its marks are the means around their 10% and 90% points. Its count includes its share of the bonds, so a formally empty shell has one too.", "What a shell has below the lowest energy that is counted, as in the 2s bands of N, O and F, is left out, so its count can be short.", "Energies are from the valence-band top, and states are counted down to −12 eV, or −17 for K 3p and Tl 6s. A shell may have gaps between its marks, so its centre is a mean and needn't be a level. Weight in a distant band can pull a mark far out, and the centre too.", "In reality the 5f states of Np are much changed by spin–orbit coupling and by correlation, which are left out, so their figures are only a rough guide.", "The shares of the highest filled and the lowest empty state are means over any states that are degenerate with them. Those within 0.3 eV can differ, since a flatter band nearby can outweigh that state.", "The rest of the states lies in shells that aren't named, such as most elements' outer s, or in no orbital, as between the atoms. Most metals' empty p shells aren't projected on, so their neighbours' counts and shares take in part of that weight.", "The d shell of Np is wide enough to take in part of the neighbours' states, so its weight in the filled states can be too high.", "These states are calculated without spin–orbit coupling, which would split Tl 6p.", "The remaining notes are on the crystal's structure and ground state.", "Where empty 5f levels set the gap, that in r²SCAN can be far narrower than a hybrid functional's, and we haven't tested it against measurement.", "With spin–orbit coupling a gap in r²SCAN is usually too narrow, so it needn't be nearer the real one than the gap without."], "values": {"filled_shells": {"K 3p": {"electrons_per_atom": 6.0, "centre_eV": -12.27, "lower_mark_eV": -12.4, "upper_mark_eV": -12.1}, "Tl 6s": {"electrons_per_atom": 1.8, "centre_eV": -3.6, "lower_mark_eV": -5.0, "upper_mark_eV": -1.3}, "Tl 6p": {"electrons_per_atom": 0.4, "centre_eV": -2.57, "lower_mark_eV": -3.9, "upper_mark_eV": -0.6}, "Np 6d": {"electrons_per_atom": 1.8, "centre_eV": -3.46, "lower_mark_eV": -4.8, "upper_mark_eV": -2.4}, "Np 5f": {"electrons_per_atom": 3.5, "centre_eV": -2.11, "lower_mark_eV": -3.0, "upper_mark_eV": -0.7}, "O 2p": {"electrons_per_atom": 4.6, "centre_eV": -2.1, "lower_mark_eV": -3.6, "upper_mark_eV": -0.5}}, "shares_within_0.3_eV_of_the_valence_band_top_percent": {"O 2p": 78, "Np 5f": 9, "Tl 6s": 3, "Tl 6p": 1, "the rest": 9}, "shares_within_0.3_eV_of_the_conduction_band_bottom_percent": {"Np 5f": 99}, "shares_of_the_highest_filled_state_percent": {"O 2p": 80, "Tl 6s": 8, "Np 5f": 3, "the rest": 9}, "shares_of_the_lowest_empty_state_percent": {"Np 5f": 99, "Tl 6p": 1}}, "structure": {"cell": {"a": 4.325, "b": 6.255, "c": 12.278}, "sites": [["K", "4i", 0, 0, 0.2744], ["Tl", "2b", 0, 0.5, 0.5], ["Np", "2d", 0.5, 0, 0.5], ["O", "2c", 0.5, 0.5, 0], ["O", "8l", 0, 0.2835, 0.1138]], "relaxed_in": "r²SCAN", "starting_structure": "a calculated one from the Alexandria database"}, "ground_state": {"method": "r²SCAN", "program": "our DFT code", "energy_above_hull_meV_per_atom": 98, "magnetic_order": "none"}, "notes_on_the_results": {"notes": ["The highest energy at which K 3p holds most of the states is −12.04 eV, and the next band begins 1.65 eV above that."]}, "run_times": {"this_property": ["Our DFT code, r²SCAN single point with density of states (9 atoms, 6×6×6 k-mesh, 14×14×14 k-mesh for the density of states): 34 s on 16 vCPUs (Intel Xeon)."]}}